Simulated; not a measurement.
{"formula": "Sb16Se21S3", "space_group": "P-1", "property": "point defect", "of": {"defect": "S vacancy", "site": ["S", "2i", 0.1203, 0.8086, 0.3025]}, "method": {"name": "DD-RSH-CAM supercell at one k-point, with the atoms held where r²SCAN+rVV10 left them after a search in PBEsol, and corrected for its size", "program": "VASP 6.6.1, with our DFT code for the band gap and the permittivities, and pydefect 0.10.1 for the correction", "known_error": "Seven anion vacancies' levels were 0.2 eV from measured ones on average."}, "notes": ["VASP then ran DD-RSH-CAM on four of the defect's structures and on the perfect cell, with the atoms held. Those are the states that were stable in r²SCAN or might become so, and the hybrid hasn't tested any other charge. The valence-band top is the perfect cell's highest level, moved by r²SCAN's step from its k-point to the true top, and the gap of 1.4 eV is DD-RSH-CAM's by our DFT code. These values leave out spin–orbit coupling, which narrows the ground state's gap by 0.08 eV. DD-RSH-CAM's share of exact exchange falls from 100% at short range to 7% at long range, which is the inverse of the crystal's electronic permittivity, and is half way between at 0.4 Å.", "The remaining notes are on the crystal's structure and ground state.", "Without spin–orbit coupling, a narrow gap in r²SCAN+rVV10 of a compound of Sb, Te, Hg or Tl can be too wide as well as too narrow."], "caution": "Some of these results are doubtful; see the notes after them.", "structure": {"cell": {"a": 14.046, "b": 14.048, "c": 14.379, "alpha": 108.29, "beta": 108.12, "gamma": 111.15}, "sites": [["Sb", "2i", 0.0374, 0.3669, 0.0291], ["Sb", "2i", 0.1047, 0.6399, 0.361], ["Sb", "2i", 0.1174, 0.1548, 0.1432], ["Sb", "2i", 0.1166, 0.2883, 0.5305], ["Sb", "2i", 0.1318, 0.0984, 0.8561], ["Sb", "2i", 0.1358, 0.9582, 0.4696], ["Sb", "2i", 0.155, 0.6147, 0.6472], ["Sb", "2i", 0.2123, 0.8844, 0.9696], ["Sb", "2i", 0.2896, 0.6173, 0.032], ["Sb", "2i", 0.3429, 0.8817, 0.358], ["Sb", "2i", 0.3628, 0.3984, 0.1414], ["Sb", "2i", 0.3682, 0.5397, 0.5307], ["Sb", "2i", 0.3833, 0.2131, 0.4689], ["Sb", "2i", 0.3842, 0.3445, 0.8531], ["Sb", "2i", 0.4035, 0.8698, 0.6456], ["Sb", "2i", 0.4604, 0.133, 0.97], ["Se", "2i", 0.0305, 0.9, 0.054], ["Se", "2i", 0.053, 0.8621, 0.7908], ["Se", "2i", 0.0972, 0.1549, 0.6286], ["Se", "2i", 0.0987, 0.6536, 0.8735], ["Se", "2i", 0.1016, 0.4743, 0.447], ["Se", "2i", 0.1381, 0.4453, 0.7101], ["Se", "2i", 0.148, 0.7811, 0.5556], ["Se", "2i", 0.1538, 0.0962, 0.3726], ["Se", "2i", 0.1534, 0.6006, 0.1298], ["Se", "2i", 0.1952, 0.3899, 0.2097], ["Se", "2i", 0.2206, 0.3514, 0.9453], ["Se", "2i", 0.3025, 0.1098, 0.7896], ["Se", "2i", 0.3459, 0.8998, 0.871], ["Se", "2i", 0.3509, 0.4056, 0.6268], ["Se", "2i", 0.3623, 0.0532, 0.2909], ["Se", "2i", 0.3904, 0.6977, 0.7104], ["Se", "2i", 0.3989, 0.3458, 0.369], ["Se", "2i", 0.4028, 0.0328, 0.5559], ["Se", "2i", 0.4059, 0.8506, 0.1272], ["Se", "2i", 0.4451, 0.638, 0.2116], ["Se", "2i", 0.4721, 0.6016, 0.9486], ["S", "2i", 0.1203, 0.8086, 0.3025], ["S", "2i", 0.2683, 0.1525, 0.0448], ["S", "2i", 0.3462, 0.7323, 0.4548]], "relaxed_in": "r²SCAN+rVV10", "starting_structure": "an ordered model of a disordered alloy, made by putting other elements into a structure from the Materials Project or the Crystallography Open Database and relaxing it with the learned potential PET-OMat"}, "values": {"host_band_gap_eV": 1.43, "stable_charges": [2, 0], "further_charges_may_be_stable": true, "transition_levels": [{"charges": "+2/0", "above_valence_band_eV": 0.83, "below_conduction_band_eV": 0.6}]}, "ground_state": {"method": "r²SCAN+rVV10", "program": "our DFT code", "energy_above_hull_meV_per_atom": 2, "magnetic_order": "none"}, "notes_on_the_results": {"notes": ["Charges from +2 to 0 were calculated, in a supercell of 80 atoms whose images lie 14.0 Å apart. There, at one mean-value k-point, away from Γ, VASP relaxed nine defect structures with PBEsol, and then, with r²SCAN+rVV10, the best at each charge that the defect held. A relaxation stops, often at its first step in the second functional, once it is predicted to gain under 4 meV more in the first or 8 meV in the second, and that gain is counted. One that runs out of steps may have up to 50 meV left. The size correction (after Kumagai and Oba) uses a static permittivity taken as 12 to 104 by axis. In our DFT code's perturbation theory with r²SCAN a polar vibration is too near zero in frequency to fix the permittivity, and that vibration is taken as real and very soft. Of three sites it is on the one that is lowest at a charge of +2, by 0.26 and 0.30 eV in PBEsol. Its other charges were started only there, and on another site its levels may differ.", "As the Fermi level rises through the gap, the defect's charge goes from +2 to 0. (+2/0) lies 0.83 eV above the valence-band top and 0.60 eV below the conduction-band bottom. It takes more than one electron at once (negative U), and there the charge +1 lies 0.27 eV higher. No negative state was found to be stable in the gap.", "Counting from the valence-band top, the study from r²SCAN+rVV10's energies, in HSE06's gap of 1.5 eV, has (+2/0) at 0.77 eV. That puts (+2/0) 0.71 eV below HSE06's conduction-band bottom.", "At a charge of +2, its 3 nearest Sb (at first 2.53 to 2.71 Å away) move by 0.2 to 0.6 Å outwards. At a charge of 0, its 3 nearest Sb (at first 2.53 to 2.71 Å away) move by up to 0.2 Å outwards and 0.4 Å inwards.", "No run was made at a negative charge, since the search stops where PBEsol shows no level of the defect's own for more electrons, so such a state isn't ruled out."]}, "run_times": {"this_property": ["Our DFT code, r²SCAN DFPT permittivity and Born charges with their ground state (80 atoms, 18 k-points, 18-point k-mesh for the density and further k-points of its own for the field's response): 74 s on one H100 GPU.", "Our DFT code, RPA@r²SCAN dielectric matrix at one q-point with its ground state (80 atoms, 1 k-point, 9,201 empty bands, 100 eV screening cutoff): 49 min on 32 vCPUs (Intel Xeon).", "Our DFT code, DD-RSH-CAM single point (80 atoms, 4 k-points): 54 min on 32 vCPUs (Intel Xeon).", "Our DFT code, DD-RSH-CAM's screened stand-in single point with band energies (80 atoms, 4 k-points, bands at 3 k-points): 56 min on 32 vCPUs (AMD EPYC).", "Our DFT code, r²SCAN single point, 2 runs (80 atoms): 41 s (8 k-points) and 96 s (3×3×3 k-mesh) on 16 vCPUs (AMD EPYC).", "Our DFT code, r²SCAN single point with band energies, 3 runs (80 atoms): from 5 s (2×2×2 k-mesh, bands at 4 k-points) to 10 s (8 k-points, bands at 72 k-points) on one H100 GPU, summing to 23 s.", "Our DFT code, r²SCAN single point with band energies (80 atoms, 8 k-points, bands at 59 k-points): 3.8 min on 16 vCPUs (AMD EPYC).", "Our DFT code, HSE06 single point with band energies (80 atoms, 4 k-points, bands at 3 k-points): 57 min on 32 vCPUs (AMD EPYC).", "Our DFT code, r²SCAN DFPT Γ-point phonons, permittivity and Born charges with their ground state (80 atoms, 18 k-points, 18-point k-mesh for the density and further k-points of its own for the field's response): 1.8 min on one H100 GPU.", "pydefect, finite-size charge corrections, 14 runs: 2 to 3 s each on 4 vCPUs (AMD EPYC), summing to 32 s.", "Its runs, timed or not, include those on the perfect crystal, and the semilocal search for the defect's structures."]}}